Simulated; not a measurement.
{"formula": "TlRuSbO6", "space_group": "P312", "property": "magnetic ground state among collinear orders", "method": {"name": "r²SCAN", "program": "dft", "known_error": "On oxides and halides that come out as metals without a U in our tests, it told rightly whether a magnet has a net moment or is an antiferromagnet in 25 of 44, and gave moments to 32 of 38 that have no magnetic order. Its competing phases and elements may have used any of our builds. Put on one zero, their energies agreed within 0.13 meV per atom in nine of ten, but about one magnetic run in fifty ended in another state."}, "notes": ["The moments are spins alone, and a site's is that within a sphere whose radius is about 0.4 of its atom's shortest bond. That holds only a third to three quarters of a 4d or 5d ion's spin.", "The values with spin–orbit coupling rest on a further run, with no atom moved and the spins started along c. All the others leave it out.", "Without a U, r²SCAN can turn an insulating oxide or halide with moments into a metal.", "The magnetic orders were compared without spin–orbit coupling, which is strong on Ru, and can change which is lowest.", "r²SCAN can give a metal moments that are too large, or that the real one lacks, and can choose the wrong order."], "caution": "Some of these results are doubtful; see the notes after them.", "structure": {"cell": {"a": 5.253, "c": 4.755}, "sites": [["Tl", "1a", 0, 0, 0], ["Ru", "1d", "1/3", "2/3", 0.5], ["Sb", "1f", "2/3", "1/3", 0.5], ["O", "6l", 0.0027, 0.3669, 0.7257]], "relaxed_in": "r²SCAN", "starting_structure": "a calculated one from the Alexandria database"}, "values": {"magnetic_order": "ferromagnetic", "kind_of_order_is_decided_in_this_method": true, "net_moment_μB_per_formula_unit": 2.03, "magnetisation_T": 0.21, "site_moments_μB": {"Ru": 1.16, "O": [0.09, 0.05]}, "spin_polarisation_at_fermi_level_percent": -93, "with_spin_orbit": {"sizes_of_spin_moments_μB": {"Ru": 1.15}, "net_spin_moment_μB_per_formula_unit": 2.0}, "without_it_on_the_same_k_points": {"sizes_of_spin_moments_μB": {"Ru": 1.16}, "net_spin_moment_μB_per_formula_unit": 2.01}, "list_of_orders": [{"order": "parallel spins", "energy_meV_per_magnetic_atom": 0}, {"order": "spins opposed in all of the Ru–Ru pairs at 4.75 Å, none at 5.23 Å and none at 5.26 Å", "energy_meV_per_magnetic_atom": 10.7}, {"order": "spins opposed in none of the Ru–Ru pairs at 4.75 Å, all at 5.23 Å and half at 5.26 Å", "energy_meV_per_magnetic_atom": 31}, {"order": "spins opposed in none of the Ru–Ru pairs at 4.75 Å, none at 5.23 Å and all at 5.26 Å", "energy_meV_per_magnetic_atom": 51}]}, "ground_state": {"method": "r²SCAN", "program": "dft", "energy_above_hull_meV_per_atom": 49}, "notes_on_the_results": {"notes": ["By their coarse meshes of k-points, the list's energies can be several meV off.", "The polarisation is averaged over about 0.1 eV, and is negative since it favours the minority spin.", "This is the lowest state found from 14 collinear starts. The list's distances and energies, per Ru, are from rougher runs with fewer k-points, on one structure close to the final one. With the two compared states relaxed and with the full k-points, the best other state lies 6.5 meV per Ru higher. The list leaves out further states, from +60 up.", "A distortion to a lower symmetry strains the crystal by up to 0.5% and shifts atoms by up to 0.01 Å, which is averaged out in the structure that is given. Before that averaging, Ru has 6 O (2 at 1.96, 2 at 1.97 and 2 at 2.00 Å)."]}}